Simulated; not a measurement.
{"formula": "Rb5AuO2", "space_group": "Cmcm", "property": "electric field gradients and quadrupole couplings", "method": {"name": "r²SCAN+rVV10", "program": "dft", "known_error": "These runs use's own PAW data, which differ from the ground state's."}, "notes": ["The gradients are for atoms at rest. Vzz is the tensor's principal value of largest size. A coupling is the size of eQVzz/h, for the isotope's tabulated quadrupole moment Q (Stone, IAEA, INDC(NDS)-0833, 2021). A site's number counts its element's sites in the structure's order.", "Spin–orbit coupling is left out, which can move the gradients at and beside Au. In our tests it moved some heavy elements' by next to nothing, and Bi's in Bi₂Se₃ by over half."], "caution": "The crystal's structure or ground state is in some doubt; see the notes after the results.", "values": {"sites": {"Rb1": {"Vzz_1e21_V_per_m2": -17.3, "asymmetry": 0.19, "isotope": "87Rb", "quadrupole_coupling_size_MHz": 55.8, "highest_NQR_line_MHz": 28.1}, "Rb2": {"Vzz_1e21_V_per_m2": -6.25, "asymmetry": 0.71, "isotope": "87Rb", "quadrupole_coupling_size_MHz": 20.2, "highest_NQR_line_MHz": 10.9}, "Rb3": {"Vzz_1e21_V_per_m2": 14.0, "asymmetry": 0.62, "isotope": "87Rb", "quadrupole_coupling_size_MHz": 45.0, "highest_NQR_line_MHz": 23.9}, "Au": {"Vzz_1e21_V_per_m2": 0.99, "asymmetry": 0.12, "Vzz_axis": "along a", "isotope": "197Au", "quadrupole_coupling_size_MHz": 13.0, "highest_NQR_line_MHz": 6.53}, "O": {"Vzz_1e21_V_per_m2": -1.26, "asymmetry": 0.5, "isotope": "17O", "quadrupole_coupling_size_MHz": 0.777, "highest_NQR_line_MHz": 0.223}}}, "structure": {"cell": {"a": 5.682, "b": 12.494, "c": 13.954}, "sites": [["Rb", "4c", 0, 0.2015, 0.25], ["Rb", "8f", 0, 0.0537, 0.6152], ["Rb", "8f", 0, 0.3398, 0.527], ["Au", "4c", 0, 0.4898, 0.25], ["O", "8f", 0, 0.1455, 0.0585]], "relaxed_in": "r²SCAN+rVV10", "starting_structure": "a calculated one from the Alexandria database"}, "ground_state": {"method": "r²SCAN+rVV10", "program": "dft", "energy_above_hull_meV_per_atom": 56, "magnetic_order": "none"}, "notes_on_the_results": {"notes": ["By Löwdin's projections in the DFT code, Au's d orbitals hold 9.96 electrons, and dxy + dx²−y² − (dxz + dyz)/2 − dz² is 0.00, with z along the axis of Vzz. These counts move charge from anions to cations, so they compare only between sites with like neighbours, and to about 0.03 electron. A positive imbalance makes Vzz more positive, but uneven p orbitals, which aren't counted, often outweigh it.", "The gradient at Au is less sure than the known error says. Those of linear gold(I) were 11 to 38% too small, and those of square-planar gold(III) up to 1.9 mm/s off, most of all where the measured one is near zero.", "The remaining notes are on the crystal's structure and ground state.", "In our tests on compounds of Rh, Ir, Pd, Pt or Au with oxygen or a halogen, so narrow a gap in r²SCAN+rVV10 was typically 45 to 65% narrower than HSE06's, which may itself be too wide."]}, "run_times": {"this_property": ["r²SCAN+rVV10 single point with electric field gradients (16 atoms, 80 k-points): 35 s on 4 vCPUs (Intel Xeon).", "r²SCAN+rVV10 single point (16 atoms, 80 k-points): 21 s on 16 vCPUs (Intel Xeon).", "Together these used 7.9 vCPU-minutes."]}}